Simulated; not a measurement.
{"formula": "Pt5CuZn4", "space_group": "P4/mmm", "property": "plasma frequency and Fermi velocity", "method": {"name": "r²SCAN", "program": "The DFT code and BoltzTraP2 26.3.1", "known_error": "In our tests on 28 metals, its plasma frequencies missed the measured ones by 13% in the median and were mostly too high, most of all in the magnets Fe and FeSn, at 1.7 and 2.6 times the measured."}, "notes": ["BoltzTraP2 interpolated the bands from 162 irreducible k-points. The sums over the Fermi surface are at 300 K, without spin–orbit coupling. The plasma frequency is Drude's, unscreened. All electrons are taken to have one mean free path λ, which isn't calculated. Correlations that make electrons heavier are left out."], "structure": {"cell": {"a": 2.852, "c": 17.206}, "sites": [["Pt", "1a", 0, 0, 0], ["Pt", "2g", 0, 0, 0.2015], ["Pt", "2g", 0, 0, 0.4015], ["Cu", "1d", 0.5, 0.5, 0.5], ["Zn", "2h", 0.5, 0.5, 0.101], ["Zn", "2h", 0.5, 0.5, 0.3033]], "relaxed_in": "r²SCAN", "starting_structure": "a calculated one from the Alexandria database"}, "values": {"plasma_frequency_eV": 7.16, "rms_fermi_velocity_1e5_m_per_s": 10.5, "resistivity_times_mean_free_path_1e-16_ohm_m2": 10.5, "lowest_plasma_frequency_eV": 6.91, "highest_plasma_frequency_eV": 7.64, "resistivity_times_mean_free_path_along_best_axis_1e-16_ohm_m2": 10.3, "resistivity_times_mean_free_path_along_worst_axis_1e-16_ohm_m2": 10.6}, "ground_state": {"method": "r²SCAN", "program": "dft", "energy_above_hull_meV_per_atom": 8, "magnetic_order": "none"}, "notes_on_the_results": {"notes": ["The plasma frequency is 6.91 eV in the ab plane and 7.64 along c, with a root mean square of 7.16. On their own k-mesh, these sums have 0.25 states per eV and atom at the Fermi level.", "The resistivity times λ is 10.6 × 10⁻¹⁶ Ω m² in the ab plane and 10.3 along c, with a harmonic mean of 10.5."]}, "run_times": {"this_property": ["r²SCAN single point with band energies (10 atoms, 392 k-points, bands at 70 k-points): 22 s on 4 vCPUs (AMD EPYC).", "r²SCAN single point with band energies, 2 runs (10 atoms, 392 k-points): 10 s (bands at 162 k-points) and 19 s (bands at 320 k-points) on 16 vCPUs (AMD EPYC).", "BoltzTraP2, band interpolation and Boltzmann transport, 2 runs (10 atoms, 13 bands): 23 s (162 irreducible k-points) and 25 s (70 irreducible k-points) on 4 vCPUs (AMD EPYC).", "Together these used 12 vCPU-minutes."]}}